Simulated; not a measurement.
{"formula": "CuGa2Se3Br", "space_group": "Cm", "property": "Bader charges", "method": {"name": "r²SCAN+rVV10, with Bader's analysis of the density", "program": "our DFT code", "known_error": "In our tests on over 100 crystals, our DFT code's and VASP's mean charges of an element differed by 0.01 e in the median, and by about 0.3 e at most, in perchlorates, where our DFT code's match a calculation with all the electrons."}, "notes": ["Sites are numbered by element in the order of the structure's list, and are given only where an element's atoms differ by 0.05 e or more.", "A Bader charge is not an oxidation state: in a salt it's usually smaller, and in an alloy it also counts how the atoms share the space.", "Our own script averages the atoms' charges, and gives any maximum of the density on a bond between two like atoms of a non-metal or metalloid to those atoms.", "The remaining notes are on the crystal's structure and ground state.", "r²SCAN binds monovalent Cu in halides too weakly against divalent Cu and the metal, by 0.3 to 0.5 eV for each Cu atom in our tests against measurement. So it makes the real CuCl, CuBr and CuI unstable, and halides with less Cu too stable.", "r²SCAN+rVV10 puts Cu's and Ag's filled d levels too high, so such a compound's gap is typically 0.6 to 1.1 eV too narrow, and can close."], "structure": {"cell": {"a": 12.858, "b": 3.858, "c": 6.876, "beta": 99.02}, "sites": [["Cu", "2a", 0, 0, 0], ["Ga", "2a", 0.2553, 0, 0.7363], ["Ga", "2a", 0.5007, 0, 0.4901], ["Se", "2a", 0.4439, 0, 0.8102], ["Se", "2a", 0.6943, 0, 0.5326], ["Se", "2a", 0.9355, 0, 0.3022], ["Br", "2a", 0.196, 0, 0.0443]], "relaxed_in": "r²SCAN+rVV10", "starting_structure": "a calculated one, made by putting other elements into a structure from the Materials Project or the Crystallography Open Database and relaxing it with the learned potential PET-OMat"}, "values": {"mean_charges_e": {"Cu": 0.44, "Ga": 1.1, "Se": -0.71, "Br": -0.5}, "charges_of_unlike_sites_e": {"Ga1": 1.14, "Ga2": 1.06}, "mean_basin_volumes_Å3": {"Cu": 15.2, "Ga": 14.4, "Se": 30.3, "Br": 33.6}}, "ground_state": {"method": "r²SCAN+rVV10", "program": "our DFT code", "energy_above_hull_meV_per_atom": 25, "magnetic_order": "none"}, "run_times": {"this_property": ["Our DFT code, r²SCAN+rVV10 single point with Bader charges (7 atoms, 240 k-points): 43 s on 4 vCPUs (Intel Xeon)."]}}